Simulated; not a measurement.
{"title": "A matched pair for the selective deposition of Mo: MoO₂(acac)₂, with AcOH as the inhibitor, on Mo(110) and on Si₃N₄", "precursor": "MoO₂(acac)₂ [bis(acetylacetonato)dioxomolybdenum]", "inhibitor": "AcOH [acetic acid]", "co-reactant": "H₂ [hydrogen]", "series": ["Selective deposition: each precursor, after AcOH [acetic acid], on two surfaces. The first is bare Mo(110), and the second is amorphous Si₃N₄ with 4.3 NH₂ and 4.3 NH per nm²", "Selective deposition: MoO₂(acac)₂ [bis(acetylacetonato)dioxomolybdenum], after each inhibitor, on two surfaces. The first is bare Mo(110), and the second is amorphous Si₃N₄ with 4.3 NH₂ and 4.3 NH per nm²"], "method": "Plane-wave PAW DFT, on periodic slabs. Learned potentials quenched any glass and proposed the poses and paths, and r²SCAN+rVV10 refined the lowest, so it gives the structures, bond lengths and charges. The other functionals' energies are single points on those structures, with hybrids only where the slab has a gap. A lower pose or path may exist, and only a few sorts of first reaction were searched. On a layer those were up to three sorts at what is left of the surface, and one attack on the inhibitor.", "known_errors": "Such calculations failed our test of whether they predict a measured selectivity. A kinetic rule, which we fixed beforehand, turned their energies into a call of growth on one surface, on the other, or with no selectivity. It was right for 22 of 50 published cases (44%), where always saying “no selectivity” is right for 25. Of the 25 selective cases it got 6 and had 3 backwards, and it called 9 of the other 25 selective. Where all the functionals agreed it was right for 19 of 38. On 24 further cases it got 11, as does that same guess. This tests the slabs, the energies and that rule together, and says nothing of any one energy's accuracy. The simpler comparisons of rates that are given here weren't tested themselves, and neither they nor the methods' agreement should be read as a forecast of whether or where a film grows. Each surface is one small, ideal patch, which is taken to stay as it is. A rate is that of the most reactive site that was found, however scarce, so a face with few such sites can seem as reactive as one with many. Steps, grain boundaries, dirt, later reactions, the precursor's decomposition in the gas and the growth of nuclei are left out, so a ratio of first steps' rates isn't a film's selectivity. This method's transition states missed our check against measurements: r²SCAN+rVV10 put 18 of 19, mostly of small molecules on silicon and metals, lower against the gas than experiments do, and was off by 0.38 eV on average (76% of their mean size, or 3.7 decades in a rate at 250 °C), and rev-vdW-DF2 by 0.30 eV (59%). A second check judged r²SCAN+rVV10's mean errors by pass marks that we fixed beforehand. Its measurements are mostly of small molecules, and its desorptions mostly of weakly bound ones, near 200 K. The 55 free-energy barriers to desorption from metals were 22% off, mostly too high, which passes, but is no better than guessing one value for all (rev-vdW-DF2 was 30% off, mostly too low, and misses). Without Au and Ag r²SCAN+rVV10's error is 32%, which would miss. The 31 on bare oxides and graphite were 18% off, which passes (rev-vdW-DF2 was 29% off, and misses). The 20 prefactors of desorption were 1.5 decades off, mostly too high, which only just passes, but is no better than guessing one value for all. The 16 free-energy barriers to a first reaction on metals were 26% off, mostly too low, which misses (rev-vdW-DF2 was 26% off, mostly too low, and misses). The 14 free-energy barriers to a layer's decomposition on metals were 51% off, mostly too high, which misses, and is no better than guessing one value for all (rev-vdW-DF2 was 50% off, and misses). The worst was four times too high, in a perfect layer that left its fragments no free site, and 3 more layers gave no value. The 10 chances that a precursor reacts at a collision were 4.2 decades off, too high in 8, which misses, and is no better than guessing one value for all (rev-vdW-DF2 was 4.0 decades off, too high in 8, and misses). About half of those references are our estimates from the dose that saturates a face, whereas the calculation is for its best site. The 12 chances that H₂ or CH₄ reacts at a collision with a metal were 1.6 decades off, too high in 12, which passes (rev-vdW-DF2 was 1.0 decades off, too high in 10, and passes). The 43 full layers' densities were 27% off, which misses. On metals the outcome was right for 42 of 43 molecules that react on heating, and 18 of 27 that leave whole, which misses. Another 5 of its slowest cases hadn't ended. No rate was checked for a precursor of Mo, Ru or Hf, on a native oxide, or for any precursor on a layer. The Si₃N₄ slab isn't in its lowest form. The values here count from the slab as it was prepared, unless they say otherwise.", "definitions": "Energies are electronic ones, in eV, with no zero-point term. A binding energy, a top and a reaction energy count from the surface and the molecule apart, and are negative where they lie lower. A reaction's top is its highest saddle, or what stands in for one, and its products may lie higher still. Its barrier is that top above the whole molecule's bound state, as it's given. No barrier was searched between that state and the gas or a path's start, so the desorption barrier is taken as the binding's size. A reaction's values are those of the site where its path was followed, and its product may lie lower at another. A table of the fastest reaction's rates takes each method's own fastest at each temperature. But on a layer each reaction's way in from the gas was followed too, and gives the top where it's the harder step. A layer's loss counts from the intact layer, with any co-reactant apart. It's that of one of the better-held molecules, so a weaker one may go sooner, and the last ones later. A method that has no value for it is given r²SCAN+rVV10's in the fates. Those and the uptakes are a freshly dosed layer's, before any co-reactant. A star marks what is bound to the surface, and ·H a molecule or ligand that has taken up a hydrogen.", "rates": {"about": "Rates are by transition-state theory, from each named method's energies on r²SCAN+rVV10's structures, with a value for each temperature. The spread is the range of the methods' logarithms. rev-vdW-DF2 and optB88-vdW are close kin, so their agreement shows little. Gases are ideal, with their translation, rigid rotation, symmetry number and spin. Calculated vibrations are r²SCAN+rVV10's harmonic ones, of the whole molecule and of the surface's light atoms that it engages. A small imaginary one counts as real, and any under 50 cm⁻¹ is raised to that. Estimated vibrations come from a rule of ours, which turns a gas's rigid motions into soft vibrations and is fitted to calculated ones, so their prefactors are only typical ones. On 919 calculated states, most of them outside that fit, it misses the free energy's thermal part by 12% on average (about 13-fold in a rate at 280 °C), and by far more with bulky ligands, so it's shifted to match a like calculated state where there is one. For a bulky precursor that is bonded or reacting on an insulator's layer, that shift instead comes from fits of ours to how tightly its structure is held, made on about 4,000 calculated states. With each face left out in turn, they miss those states' thermal part by 5% on average (about threefold in a rate at 250 °C). They're less sure in the most crowded states, and at a top that is no saddle. On a conductor's layer the same fits are used, and are less sure, since they were made on insulators. They're corrected there by half of their mean miss on the clean face, for that precursor or else for others. Every site is taken to cover 0.2 nm², to match the calculated one, to ignore its neighbours and to trap each molecule that strikes it while it's empty. Desorption follows from that by detailed balance. “At once” marks a constant over kT/h, about 10¹³ s⁻¹, where this theory fails and no spread is given. A reaction's rate is how fast an unreacted site is converted for good, if that were its only reaction. A product can fall back until its by-product leaves, or until a further step uses it up, which is assumed to take a second. Only the time that a site spends unreacted is counted, so a rate can exceed that step's. A layer's group that leaves as a molecule counts as lost only once it's in the gas. An H atom that splits off an arriving molecule on a metal is assumed not to return. The rate includes the wait for a molecule, so it can't exceed the collisions, and methods that all reach that limit may still differ on the barrier. Tunnelling, other conformers and a weakly bound molecule's free gliding are left out, so the spread isn't the whole error. These are single steps on an ideal face, and not rates of growth.", "celsius": [150, 250, 350], "pressures_Pa": {"precursor": 10, "inhibitor": 100, "co-reactant": 100}}, "surfaces": {"Mo(110)": {"is": "bare Mo(110)", "work_function_eV": {"r²SCAN+rVV10": 4.75}}, "Si₃N₄": {"is": "amorphous Si₃N₄ with 4.3 NH₂ and 4.3 NH per nm²", "note": "This is one patch of 1.2 nm² of one glass, whose sites differ from each other and from other patches'. Its top has tetrahedra that share an edge, which may be unusually reactive.", "slab's_band_edges_from_the_vacuum_eV": {"r²SCAN+rVV10": {"highest_filled": -4.53, "lowest_empty": -0.76}, "HSE06-D3(BJ)": {"highest_filled": -5.15, "lowest_empty": -0.75}}}}, "precursor_on_the_clean_surfaces": {"Mo(110)": {"cell": "1.54 nm², 88 atoms before the gas, 3×3 k-points and 540 eV", "doubts": ["Some of these results are doubtful; see the notes after them."], "whole_molecule": {"held_by": "3 bonds between its Mo and the face's Mo, 7 bonds between its O and the face's Mo and 4 bonds between its C and the face's Mo", "shortest_distances_Å": {"its Mo to the face's Mo": 2.65, "its O to the face's Mo": 2.0, "its C to the face's Mo": 2.25}, "its_most_stretched_bond": "Mo–O, by 22%", "bader_charge_of_the_bound_molecule_e": -2.66, "binding_energy_eV": {"r²SCAN+rVV10": -6.31, "rev-vdW-DF2": -5.73, "optB88-vdW": -5.69, "spread": "0.62 eV (10%)"}, "vibrations": "calculated", "desorption": {"log10_prefactor_per_second_at_250_C": 22.5, "log10_rate_constant_per_second": {"r²SCAN+rVV10": [-52.9, -38.5, -28.7], "rev-vdW-DF2": [-46.1, -32.9, -24.1], "optB88-vdW": [-45.5, -32.5, -23.7], "spread": [7.4, 6.0, 5.0]}}}, "fastest_reaction_by_r²SCAN+rVV10_at_250_C": {"equation": "MoO₂(acac)₂ → C₁₀H₁₃MoO₆* + H*, by C–H scission", "doubts": ["Some of these results are doubtful; see the notes after them."], "sort": "scission of one of its C–H bonds", "lengths_at_its_top_Å": {"C–H, parting": 1.47}, "bader_charge_of_the_gas's_atoms_at_its_end_e": -3.12, "barrier_eV": "Its top lies below the bound state that is given.", "top_eV": {"r²SCAN+rVV10": -6.53, "rev-vdW-DF2": -5.83, "optB88-vdW": -5.74, "spread": "0.79 eV (12%)"}, "reaction_energy_eV": {"r²SCAN+rVV10": -7.45, "rev-vdW-DF2": -6.67, "optB88-vdW": -6.62, "spread": "0.83 eV (11%)"}, "vibrations": "calculated", "notes_on_the_results": {"doubts": ["Its reaction energy is that of a lower form of the product, to which no way was calculated."]}}, "log10_rate_of_the_fastest_reaction_per_site_per_second": {"r²SCAN+rVV10": [4.2, 4.1, 4.1], "rev-vdW-DF2": [4.2, 4.1, 4.1], "optB88-vdW": [4.2, 4.1, 4.1], "spread": [0.0, 0.0, 0.0]}, "other_reactions": [{"equation": "MoO₂(acac)₂ → MoO(acac)₂* + O*", "doubts": ["Some of these results are doubtful; see the notes after them."], "r²SCAN+rVV10": {"reaction_energy_eV": -7.48}, "notes_on_the_results": {"doubts": ["Another proposed path, which might be lower, came to nothing in DFT.", "Its top has no imaginary vibration among the atoms that were moved, so it's very flat, or needs more of the face to move.", "One of its bonds parts where no saddle was located, so its saddle is that of another stage.", "In its product's settled form a further bond (Mo–O) is 33% longer than in the gas, and so has all but parted.", "Its reaction energy is that of a lower form of the product, to which no way was calculated."]}}], "notes_on_the_results": {"doubts": ["The bound molecule has a bond far longer than in the gas (Mo–O, by 22%), so it's only loosely called whole.", "One of its paths starts from a minimum at about -6.7 eV in r²SCAN+rVV10, which lies below the bound molecule but wasn't counted as whole. A molecule that settles there is held more firmly, and may face higher barriers, than is given."]}}, "Si₃N₄": {"cell": "2.33 nm², 210 atoms before the gas, 1×1 k-points and 540 eV", "doubts": ["Some of these results are doubtful; see the notes after them."], "whole_molecule": {"held_by": "1 hydrogen bond between its O and the face's H", "shortest_distances_Å": {"its O to the face's H": 2.16}, "bader_charge_of_the_bound_molecule_e": -0.04, "binding_energy_eV": {"r²SCAN+rVV10": -1.21, "rev-vdW-DF2": -1.01, "optB88-vdW": -1.36, "HSE06-D3(BJ)": -1.36, "spread": "0.35 eV (29%)"}, "vibrations": "calculated", "desorption": {"log10_prefactor_per_second_at_250_C": 19.5, "log10_rate_constant_per_second": {"r²SCAN+rVV10": [6.3, 8.9, 10.6], "rev-vdW-DF2": [8.6, 10.7, 12.1], "optB88-vdW": [4.5, 7.4, 9.3], "HSE06-D3(BJ)": [4.5, 7.4, 9.3], "spread": [4.1, 3.3, 2.8]}}}, "fastest_reaction_by_r²SCAN+rVV10_at_250_C": {"equation": "N–H* + MoO₂(acac)₂ → N–MoO₂(acac)* + Hacac", "doubts": ["Some of these results are doubtful; see the notes after them."], "sort": "exchange of its acac with the face's N–H", "lengths_at_its_top_Å": {"N–H, parting": 1.5, "H–O, forming": 1.1, "Mo–N, forming": 2.06}, "barrier_eV": {"r²SCAN+rVV10": 0.72, "rev-vdW-DF2": 0.68, "optB88-vdW": 0.71, "HSE06-D3(BJ)": 0.66, "spread": "0.06 eV (8%)"}, "top_eV": {"r²SCAN+rVV10": -0.49, "rev-vdW-DF2": -0.33, "optB88-vdW": -0.65, "HSE06-D3(BJ)": -0.7, "ωB97M-V": -0.49, "spread": "0.37 eV (76%)"}, "reaction_energy_with_the_by_product_in_the_gas_eV": {"r²SCAN+rVV10": -0.03, "rev-vdW-DF2": -0.05, "optB88-vdW": -0.16, "HSE06-D3(BJ)": -0.38, "ωB97M-V": -0.02, "spread": "0.36 eV"}, "the_same_with_the_product_settled_to_a_lower_form_which_the_rates_do_not_use_eV": {"r²SCAN+rVV10": -0.21, "rev-vdW-DF2": -0.21, "optB88-vdW": -0.33, "HSE06-D3(BJ)": -0.59, "ωB97M-V": -0.25, "spread": "0.38 eV (181%)"}, "desorption_barrier_of_the_by_product_eV": {"r²SCAN+rVV10": 0.81, "rev-vdW-DF2": 0.62, "optB88-vdW": 0.84, "HSE06-D3(BJ)": 0.69, "ωB97M-V": 0.86, "spread": "0.24 eV (30%)"}, "vibrations": "calculated", "log10_prefactor_per_second_at_250_C": 12.6, "notes_on_the_results": {"doubts": ["Another proposed path, which might be lower, came to nothing in DFT."]}}, "log10_rate_of_the_fastest_reaction_per_site_per_second": {"r²SCAN+rVV10": [3.0, 1.9, 1.1], "rev-vdW-DF2": [1.2, 0.4, -0.2], "optB88-vdW": [4.0, 3.3, 2.4], "HSE06-D3(BJ)": [4.1, 3.7, 2.8], "spread": [2.9, 3.3, 3.0]}, "other_reactions": [{"equation": "N–H* + MoO₂(acac)₂ → N–MoO(OH)(acac)₂*", "doubts": ["Some of these results are doubtful; see the notes after them."], "r²SCAN+rVV10": {"reaction_energy_eV": -0.7}, "notes_on_the_results": {"doubts": ["At 250 °C its product mostly falls back.", "Its reaction energy is that of a lower form of the product, to which no way was calculated."]}}], "notes_on_the_results": {"doubts": ["D3's coefficients for Mo switch near these structures, by a step of about 0.13 eV for each such atom, so HSE06-D3(BJ)'s values are less sure."]}}}, "inhibitor_on_the_clean_surfaces": {"Mo(110)": {"cell": "1.12 nm², 64 atoms before the gas, 3×3 k-points and 540 eV", "doubts": ["Some of these results are doubtful; see the notes after them."], "whole_molecule": {"held_by": "1 bond between its C and the face's Mo and 4 bonds between its O and the face's Mo", "shortest_distances_Å": {"its C to the face's Mo": 2.16, "its O to the face's Mo": 2.13}, "its_most_stretched_bond": "C–O, by 20%", "bader_charge_of_the_bound_molecule_e": -1.01, "binding_energy_eV": {"r²SCAN+rVV10": -1.94, "rev-vdW-DF2": -1.69, "optB88-vdW": -1.72, "spread": "0.25 eV (13%)"}, "vibrations": "calculated", "desorption": {"log10_prefactor_per_second_at_250_C": 18.7, "log10_rate_constant_per_second": {"r²SCAN+rVV10": [-4.0, 0.3, 3.3], "rev-vdW-DF2": [-1.0, 2.8, 5.3], "optB88-vdW": [-1.4, 2.5, 5.1], "spread": [3.0, 2.5, 2.0]}}}, "fastest_reaction_by_r²SCAN+rVV10_at_250_C": {"equation": "AcOH → C₂H₃O* + O* + H*, in which further bonds part too", "sort": "scission of its O–H bond", "lengths_at_its_top_Å": {"O–H, parting": 1.26}, "bader_charge_of_the_gas's_atoms_at_its_end_e": -2.68, "barrier_eV": {"r²SCAN+rVV10": 0.53, "rev-vdW-DF2": 0.48, "optB88-vdW": 0.53, "spread": "0.05 eV (9%)"}, "top_eV": {"r²SCAN+rVV10": -1.41, "rev-vdW-DF2": -1.21, "optB88-vdW": -1.19, "spread": "0.22 eV (16%)"}, "vibrations": "calculated", "log10_prefactor_per_second_at_250_C": 13.1, "notes_on_the_results": {"doubts": ["Bonds other than its own changed too, and the energies include that."]}}, "log10_rate_of_the_fastest_reaction_per_site_per_second": {"r²SCAN+rVV10": [5.5, 5.5, 5.4], "rev-vdW-DF2": [5.5, 5.5, 5.4], "optB88-vdW": [5.5, 5.5, 5.4], "spread": [0.0, 0.0, 0.0]}, "other_reactions": [{"equation": "AcOH → C₂H₃O₂* + H*, by C–H scission", "doubts": ["Some of these results are doubtful; see the notes after them."], "notes_on_the_results": {"doubts": ["Its reaction energy is that of a lower form of the product, to which no way was calculated."]}}], "notes_on_the_results": {"doubts": ["The bound molecule has a bond far longer than in the gas (C–O, by 20%), so it's only loosely called whole."]}}, "Si₃N₄": {"cell": "1.16 nm², 105 atoms before the gas, 1×1 k-points and 540 eV", "whole_molecule": {"held_by": "1 hydrogen bond between its H and the face's N and 2 hydrogen bonds between its O and the face's H", "shortest_distances_Å": {"its H to the face's N": 1.56, "its O to the face's H": 1.89}, "its_most_stretched_bond": "O–H, by 8%", "bader_charge_of_the_bound_molecule_e": -0.1, "binding_energy_eV": {"r²SCAN+rVV10": -1.02, "rev-vdW-DF2": -0.93, "optB88-vdW": -1.04, "HSE06-D3(BJ)": -1.05, "ωB97M-V": -0.95, "spread": "0.12 eV (12%)"}, "vibrations": "calculated", "desorption": {"log10_prefactor_per_second_at_250_C": 18.2, "log10_rate_constant_per_second": {"r²SCAN+rVV10": [6.9, 9.0, 10.5], "rev-vdW-DF2": [7.9, 9.9, 11.2], "optB88-vdW": [6.6, 8.9, 10.3], "HSE06-D3(BJ)": [6.5, 8.8, 10.3], "ωB97M-V": [7.8, 9.8, 11.1], "spread": [1.4, 1.1, 0.9]}}}, "fastest_reaction_by_r²SCAN+rVV10_at_250_C": {"equation": "NH₂* + AcOH → OAc* + NH₃", "doubts": ["Some of these results are doubtful; see the notes after them."], "sort": "condensation of its O–H with the face's N–H group", "lengths_at_its_top_Å": {"O–H, parting": 1.55, "H–N, forming": 1.07, "Si–O, forming": 2.17}, "barrier_eV": {"r²SCAN+rVV10": 0.77, "rev-vdW-DF2": 0.81, "optB88-vdW": 0.78, "HSE06-D3(BJ)": 0.86, "ωB97M-V": 0.78, "spread": "0.09 eV (12%)"}, "top_eV": {"r²SCAN+rVV10": -0.25, "rev-vdW-DF2": -0.13, "optB88-vdW": -0.26, "HSE06-D3(BJ)": -0.19, "ωB97M-V": -0.16, "spread": "0.13 eV (52%)"}, "reaction_energy_with_the_by_product_in_the_gas_eV": {"r²SCAN+rVV10": -0.68, "rev-vdW-DF2": -0.58, "optB88-vdW": -0.68, "HSE06-D3(BJ)": -0.63, "ωB97M-V": -0.69, "spread": "0.11 eV (16%)"}, "desorption_barrier_of_the_by_product_eV": {"r²SCAN+rVV10": 0.33, "rev-vdW-DF2": 0.28, "optB88-vdW": 0.34, "HSE06-D3(BJ)": 0.29, "ωB97M-V": 0.34, "spread": "0.06 eV (18%)"}, "vibrations": "calculated and estimated", "log10_prefactor_per_second_at_250_C": 13.3, "notes_on_the_results": {"doubts": ["Its top has no imaginary vibration among the atoms that were moved, so it's very flat, or needs more of the face to move."]}}, "log10_rate_of_the_fastest_reaction_per_site_per_second": {"r²SCAN+rVV10": [2.4, 2.0, 1.7], "rev-vdW-DF2": [0.9, 0.8, 0.7], "optB88-vdW": [2.4, 2.0, 1.8], "HSE06-D3(BJ)": [1.6, 1.4, 1.2], "ωB97M-V": [1.6, 1.1, 1.0], "spread": [1.5, 1.2, 1.1]}, "other_reactions": [{"equation": "AcOH → OAc* + H*, by O–H scission, opening one of the face's Si–N bonds", "notes_on_the_results": {"doubts": ["At 250 °C its product mostly falls back."]}}]}}, "inhibitor_layers": {"Mo(110)": {"form": "a layer of C₂H₃O and O from AcOH, held by C–Mo and O–Mo bonds (AcOH → C₂H₃O* + O* + ½ H₂)", "doubts": ["Some of these results are doubtful; see the notes after them."], "molecules_in_the_cell": 6, "molecules_per_nm2": 3.9, "height_Å": 3.7, "bonds_to_the_face_of_its_largest_fragment": {"C–Mo": {"for_each_molecule": 2.8, "mean_Å": 2.27}, "O–Mo": {"for_each_molecule": 2.7, "mean_Å": 2.21}}, "share_of_the_face_hidden_from_above": 0.85, "widest_opening_from_above_Å": 1.7, "widest_opening_with_one_missing_Å": 2.7, "energy_of_adding_the_first_eV": {"r²SCAN+rVV10": -3.98, "rev-vdW-DF2": -3.7, "optB88-vdW": -3.73, "spread": "0.28 eV (7%)"}, "loss_by_heat": {"equation": "C₂H₃O* → CH₃* + CO*", "doubts": ["An acid's layer on a metal may also decompose by C–O or C–H scission, which wasn't searched, and so may go far sooner than this.", "Some of these results are doubtful; see the notes after them."], "vibrations": "calculated and estimated", "notes_on_the_results": {"doubts": ["By r²SCAN+rVV10 at 250 °C its product mostly falls back, so its rate of crossing is an upper limit on its decomposing by this path.", "In C₂H₃O* → CH₃* + CO* nothing was followed to the gas. Its products lie where the path ended, which may be far above their lowest places. So the molecule may decompose nearly as fast as it crosses that top."]}}, "loss_by_H₂": {"equation": "C₂H₃O* + H₂ → C₂H₄O + H*", "doubts": ["Some of these results are doubtful; see the notes after them."], "note": "In r²SCAN+rVV10 its top is crossed far faster than this, and the rate is set by the escape of what leaves.", "vibrations": "calculated", "notes_on_the_results": {"doubts": ["The layer is crowded, in that its weakest molecule gains 1.1 eV less than a lone one in r²SCAN+rVV10. Any one molecule's loss can relieve that, so a fast loss may only thin the layer."]}}, "notes_on_the_results": {"doubts": ["A lone molecule's first product reacted further as DFT relaxed it, and the layer is of what it became. In a crowded layer that might not happen."]}}, "Si₃N₄": {"form": "a layer of C₂H₃O₂ from AcOH, held by O–Si bonds, in place of some of the face's NH₂ (AcOH + NH₂* → C₂H₃O₂* + NH₃)", "molecules_in_the_cell": 5, "molecules_per_nm2": 4.3, "height_Å": 2.9, "bonds_to_the_face": {"O–Si": {"for_each_molecule": 1.0, "mean_Å": 1.67}}, "hydrogen_bonds": {"the face's N–H to its O": {"for_each_molecule": 0.6, "mean_Å": 2.16}}, "share_of_the_face_hidden_from_above": 0.73, "widest_opening_from_above_Å": 3.4, "widest_opening_with_one_missing_Å": 3.4, "face's_protons_left_in_the_cell": {"N–H": 5}, "energy_of_adding_the_first_eV": {"r²SCAN+rVV10": -0.74, "rev-vdW-DF2": -0.68, "optB88-vdW": -0.79, "HSE06-D3(BJ)": -0.7, "ωB97M-V": -0.77, "spread": "0.11 eV (15%)"}, "loss_by_heat": {"equation": "C₂H₃O₂* + H* → AcOH", "doubts": ["Some of these results are doubtful; see the notes after them."], "note": "In r²SCAN+rVV10 its top is crossed far faster than this, and the rate is set by the escape of what leaves.", "reaction_energy_with_the_by_product_adsorbed_eV": {"r²SCAN+rVV10": 1.95, "rev-vdW-DF2": 1.85, "optB88-vdW": 1.94, "HSE06-D3(BJ)": 1.97, "ωB97M-V": 2.05, "spread": "0.20 eV (10%)"}, "reaction_energy_with_the_by_product_in_the_gas_eV": {"r²SCAN+rVV10": 4.13, "rev-vdW-DF2": 3.84, "optB88-vdW": 4.05, "HSE06-D3(BJ)": 4.16, "ωB97M-V": 4.24, "spread": "0.40 eV (10%)"}, "vibrations": "calculated", "notes_on_the_results": {"doubts": ["One of its bonds parts where no saddle was located, so its saddle is that of another stage.", "Its saddle is very loose, or another motion's.", "The layer is crowded, in that its weakest molecule gains 0.3 eV less than a lone one in r²SCAN+rVV10. Any one molecule's loss can relieve that, so a fast loss may only thin the layer."]}}, "loss_by_H₂": {"equation": "C₂H₃O₂* + H₂ → AcOH + H*", "doubts": ["Some of these results are doubtful; see the notes after them."], "vibrations": "calculated", "notes_on_the_results": {"doubts": ["The layer is crowded, in that its weakest molecule gains 0.3 eV less than a lone one in r²SCAN+rVV10. Any one molecule's loss can relieve that, so a fast loss may only thin the layer."]}}}}, "precursor_on_a_full_layer": {"Mo(110)": {"note": "These take the layer as given, though r²SCAN+rVV10 doesn't show it to stay at 250 or 350 °C.", "cell": "1.54 nm², with 130 atoms in the slab and its layer, 2×2 k-points and a cutoff of 540 eV", "whole_molecule": {"held_by": "bonding of its O to the face's Mo and bonding of its Mo to the face's Mo", "shortest_distances_Å": {"its O to the face's Mo": 2.03}, "height_of_its_Mo_above_the_undisturbed_layer's_highest_heavy_atom_Å": -0.1, "bader_charge_of_the_bound_molecule_e": -1.53, "binding_energy_eV": {"r²SCAN+rVV10": -3.22, "rev-vdW-DF2": -2.3, "optB88-vdW": -2.74, "spread": "0.92 eV (29%)"}, "vibrations": "estimated", "desorption": {"log10_prefactor_per_second_at_250_C": 21.0, "log10_rate_constant_per_second": {"r²SCAN+rVV10": [-16.8, -9.6, -4.7], "rev-vdW-DF2": [-5.9, -0.7, 2.7], "optB88-vdW": [-11.2, -5.0, -0.8], "spread": [10.9, 8.9, 7.4]}}}, "fastest_reaction_by_r²SCAN+rVV10_at_250_C": {"equation": "MoO₂(acac)₂ → MoO(acac)₂* + O*", "doubts": ["Some of these results are doubtful; see the notes after them."], "sort": "scission of its Mo–O bond", "lengths_at_its_top_Å": {"Mo–O, parting": 2.65}, "barrier_eV": {"r²SCAN+rVV10": 0.54, "rev-vdW-DF2": 0.5, "optB88-vdW": 0.46, "spread": "0.08 eV (15%)"}, "top_eV": {"r²SCAN+rVV10": -2.68, "rev-vdW-DF2": -1.8, "optB88-vdW": -2.29, "spread": "0.88 eV (33%)"}, "vibrations": "estimated", "log10_prefactor_per_second_at_250_C": 11.4, "notes_on_the_results": {"doubts": ["By r²SCAN+rVV10 at 250 °C its product mostly falls back, so its rate rests on the assumed further step, and would be higher if that is quicker.", "Other bonds changed too, or an inhibitor was pushed up, and the energies include that."]}}, "log10_rate_of_the_fastest_reaction_per_site_per_second": {"r²SCAN+rVV10": [1.3, 0.9, 0.5], "rev-vdW-DF2": [2.5, 1.9, 1.4], "optB88-vdW": [3.0, 2.2, 1.7], "spread": [1.7, 1.3, 1.2]}, "other_reactions": [{"equation": "MoO₂(acac)₂ → C₁₀H₁₃MoO₆* + H*, by C–H scission"}, {"equation": "[O]* + MoO₂(acac)₂ → acac* + [O]MoO₂(acac), where the inhibitor's group is in square brackets", "doubts": ["What leaves is a radical, with one unpaired electron."], "r²SCAN+rVV10": {"reaction_energy_with_the_by_product_in_the_gas_eV": 2.74}, "notes_on_the_results": {"doubts": ["It rises to its products, with no saddle.", "In the learned potential its products didn't keep the equation's bonds while they lay together on the surface, so only their energy apart is given."]}}]}, "Si₃N₄": {"cell": "1.16 nm², with 125 atoms in the slab and its layer, 1×1 k-points and a cutoff of 540 eV", "doubts": ["Some of these results are doubtful; see the notes after them."], "not_searched": ["The clean face's reaction N–H* + MoO₂(acac)₂ → N–MoO(OH)(acac)₂* wasn't searched here."], "whole_molecule": {"held_by": "no bond or hydrogen bond, going by distances", "shortest_distances_Å": {"its H to an inhibitor's O": 2.22}, "height_of_its_Mo_above_the_undisturbed_layer's_highest_heavy_atom_Å": 0.7, "bader_charge_of_the_bound_molecule_e": -0.01, "binding_energy_eV": {"r²SCAN+rVV10": -1.04, "rev-vdW-DF2": -0.87, "optB88-vdW": -1.26, "HSE06-D3(BJ)": -1.1, "ωB97M-V": -1.11, "spread": "0.39 eV (38%)"}, "vibrations": "estimated", "desorption": {"log10_prefactor_per_second_at_250_C": 18.6, "log10_rate_constant_per_second": {"r²SCAN+rVV10": [7.5, 9.7, 11.1], "rev-vdW-DF2": [9.5, 11.3, 12.4], "optB88-vdW": [4.9, 7.5, 9.3], "HSE06-D3(BJ)": [6.7, 9.0, 10.5], "ωB97M-V": [6.7, 9.0, 10.5], "spread": [4.6, 3.8, 3.1]}}}, "fastest_reaction_by_r²SCAN+rVV10_at_250_C": {"equation": "N–H* + MoO₂(acac)₂ → N–MoO₂(acac)* + Hacac", "doubts": ["Some of these results are doubtful; see the notes after them."], "sort": "exchange of its acac with the face's N–H", "lengths_at_its_top_Å": {"N–H, parting": 1.33, "H–O, forming": 1.2, "Mo–N, forming": 2.12}, "barrier_eV": {"r²SCAN+rVV10": 1.98, "rev-vdW-DF2": 2.08, "optB88-vdW": 2.01, "HSE06-D3(BJ)": 2.29, "ωB97M-V": 2.06, "spread": "0.31 eV (16%)"}, "top_eV": {"r²SCAN+rVV10": 0.94, "rev-vdW-DF2": 1.21, "optB88-vdW": 0.75, "HSE06-D3(BJ)": 1.18, "ωB97M-V": 0.95, "spread": "0.46 eV (49%)"}, "reaction_energy_with_the_by_product_in_the_gas_eV": {"r²SCAN+rVV10": 0.0, "rev-vdW-DF2": 0.1, "optB88-vdW": -0.1, "HSE06-D3(BJ)": -0.21, "ωB97M-V": -0.03, "spread": "0.31 eV"}, "desorption_barrier_of_the_by_product_eV": "The products lie under 0.1 eV higher apart than where the path ended, which may be a strained state.", "vibrations": "calculated and estimated", "log10_prefactor_per_second_at_250_C": 10.4, "notes_on_the_results": {"doubts": ["Its saddle wasn't followed down to the reactants and the products."]}}, "log10_rate_of_the_fastest_reaction_per_site_per_second": {"r²SCAN+rVV10": [-14.9, -12.9, -11.5], "rev-vdW-DF2": [-18.2, -15.5, -13.7], "optB88-vdW": [-12.8, -11.1, -10.0], "HSE06-D3(BJ)": [-17.8, -15.3, -13.5], "ωB97M-V": [-15.0, -13.0, -11.6], "spread": [5.4, 4.4, 3.7]}, "notes_on_the_results": {"doubts": ["D3's coefficients for Mo switch near these structures, by a step of about 0.14 eV for each such atom, so HSE06-D3(BJ)'s values are less sure."]}}}, "precursor_on_a_layer_with_one_molecule_missing": {"Mo(110)": {"note": "These take the layer as given, though r²SCAN+rVV10 doesn't show it to stay at 250 or 350 °C.", "cell": "1.54 nm², with 123 atoms in the slab and its layer, 2×2 k-points and a cutoff of 540 eV", "not_searched": ["No further reaction was searched, since in the learned potential the precursor reacts freely with the face itself."], "whole_molecule": {"held_by": "bonding of its O to the face's Mo, bonding of its Mo to the face's Mo and bonding of its Mo to an inhibitor's O", "shortest_distances_Å": {"its O to the face's Mo": 2.05}, "height_of_its_Mo_above_the_undisturbed_layer's_highest_heavy_atom_Å": -0.3, "bader_charge_of_the_bound_molecule_e": -1.1, "binding_energy_eV": {"r²SCAN+rVV10": -3.76, "rev-vdW-DF2": -2.89, "optB88-vdW": -3.2, "spread": "0.87 eV (23%)"}, "vibrations": "estimated", "desorption": {"log10_prefactor_per_second_at_250_C": 21.4, "log10_rate_constant_per_second": {"r²SCAN+rVV10": [-22.9, -14.4, -8.7], "rev-vdW-DF2": [-12.5, -6.0, -1.6], "optB88-vdW": [-16.3, -9.1, -4.2], "spread": [10.4, 8.4, 7.1]}}}, "fastest_reaction_by_r²SCAN+rVV10_at_250_C": {"equation": "MoO₂(acac)₂ → C₁₀H₁₃MoO₆* + H*, by C–H scission", "doubts": ["Its product was made from a whole precursor that had reached the metal, by moving one H atom, and no path to that form was searched.", "Some of these results are doubtful; see the notes after them."], "sort": "scission of one of its C–H bonds", "lengths_at_its_top_Å": {"C–H, parting": 1.72}, "barrier_eV": {"r²SCAN+rVV10": 1.17, "rev-vdW-DF2": 1.08, "optB88-vdW": 1.07, "spread": "0.10 eV (9%)"}, "reaction_energy_eV": {"rev-vdW-DF2": -2.64, "optB88-vdW": -2.94}, "vibrations": "estimated", "log10_prefactor_per_second_at_250_C": 12.1, "notes_on_the_results": {"doubts": ["By r²SCAN+rVV10 at 250 °C its H could return within a second, so its rate holds only if that H is carried off."]}}, "log10_rate_of_the_fastest_reaction_per_site_per_second": {"r²SCAN+rVV10": [-0.4, 2.0, 3.5], "rev-vdW-DF2": [0.6, 2.8, 3.9], "optB88-vdW": [0.7, 2.9, 3.9], "spread": [1.1, 0.9, 0.4]}}, "Si₃N₄": {"cell": "1.16 nm², with 121 atoms in the slab and its layer, 1×1 k-points and a cutoff of 540 eV", "doubts": ["Some of these results are doubtful; see the notes after them."], "not_searched": ["The clean face's reaction N–H* + MoO₂(acac)₂ → N–MoO(OH)(acac)₂* wasn't searched here."], "whole_molecule": {"held_by": "hydrogen bonding of its O to the face's H", "shortest_distances_Å": {"its O to the face's H": 2.07}, "height_of_its_Mo_above_the_undisturbed_layer's_highest_heavy_atom_Å": 0.1, "bader_charge_of_the_bound_molecule_e": -0.01, "binding_energy_eV": {"r²SCAN+rVV10": -1.05, "rev-vdW-DF2": -0.89, "optB88-vdW": -1.33, "HSE06-D3(BJ)": -1.14, "spread": "0.44 eV (42%)"}, "vibrations": "estimated", "desorption": {"log10_prefactor_per_second_at_250_C": 18.6, "log10_rate_constant_per_second": {"r²SCAN+rVV10": [7.3, 9.5, 10.9], "rev-vdW-DF2": [9.2, 11.0, 12.2], "optB88-vdW": [4.0, 6.8, 8.7], "HSE06-D3(BJ)": [6.3, 8.7, 10.2], "spread": [5.2, 4.2, 3.5]}}}, "fastest_reaction_by_r²SCAN+rVV10_at_250_C": {"equation": "N–H* + MoO₂(acac)₂ → N–MoO₂(acac)* + Hacac", "sort": "exchange of its acac with the face's N–H", "lengths_at_its_top_Å": {"N–H, parting": 1.32, "H–O, forming": 1.21, "Mo–N, forming": 2.06}, "barrier_eV": {"r²SCAN+rVV10": 1.42, "rev-vdW-DF2": 1.57, "optB88-vdW": 1.56, "HSE06-D3(BJ)": 1.6, "spread": "0.18 eV (13%)"}, "reaction_energy_with_the_by_product_in_the_gas_eV": {"r²SCAN+rVV10": -0.01, "rev-vdW-DF2": 0.05, "optB88-vdW": -0.15, "HSE06-D3(BJ)": -0.26, "spread": "0.31 eV"}, "desorption_barrier_of_the_by_product_eV": {"r²SCAN+rVV10": 0.61, "rev-vdW-DF2": 0.52, "optB88-vdW": 0.74, "HSE06-D3(BJ)": 0.56, "spread": "0.22 eV (36%)"}, "vibrations": "calculated and estimated", "log10_prefactor_per_second_at_250_C": 10.7}, "log10_rate_of_the_fastest_reaction_per_site_per_second": {"r²SCAN+rVV10": [-7.7, -7.0, -6.5], "rev-vdW-DF2": [-11.4, -10.0, -9.0], "optB88-vdW": [-6.5, -5.7, -5.4], "HSE06-D3(BJ)": [-8.9, -7.9, -7.3], "spread": [4.9, 4.3, 3.6]}, "notes_on_the_results": {"doubts": ["The bound precursor comes within 2.3 Å of its periodic image, so its energy includes that contact.", "D3's coefficients for Mo switch near these structures, by a step of about 0.13 eV for each such atom, so HSE06-D3(BJ)'s values are less sure."]}}}}